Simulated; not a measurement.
{"formula": "As2O5", "space_group": "P2_12_12_1", "property": "an error bar on a formation energy", "method": {"name": "BEEF-vdW's ensemble, starting from the crystal as relaxed in r²SCAN", "program": "VASP 6.6.1", "settings": {"compare": "elements"}, "run_in": "BEEF-vdW", "as_run": ["Energies in BEEF-vdW, by VASP. Each spread is one standard deviation over its ensemble of functionals, with the structures and densities held.", "The crystal was relaxed again in BEEF-vdW, and its volume grew by 4.7%."], "by_quantity": ["formation energy: BEEF-vdW, with its ensemble's spread"], "in_general": "The crystal, its elements and competing phases are relaxed in BEEF-vdW, which has an ensemble of variants (Wellendorff et al., 2012). All variants are GGAs with the same dispersion, so their spread misses shared errors. Of our 124 nonmagnetic compounds, 65% had a measured enthalpy within one spread. BEEF-vdW's formation enthalpies averaged 0.18 eV per atom too shallow for insulators, 0.12 for carbides, nitrides and borides, and about right for intermetallics. VASP gives the energies, their parts, forces and stresses, and ASE makes the ensemble's members from the parts. Our own scripts step the structures to their minima, take differences between phases, and work out the members' spread and shares."}, "notes": ["Energies in BEEF-vdW, by VASP. Each spread is one standard deviation over its ensemble of functionals, with the structures and densities held.", "It wasn't set against any competing phase."], "structure": {"cell": {"a": 4.643, "b": 8.49, "c": 8.692}, "sites": [["As", "4a", 0.1156, 0.0326, 0.284], ["As", "4a", 0.1221, 0.6528, 0.902], ["O", "4a", 0.0492, 0.0049, 0.4748], ["O", "4a", 0.0965, 0.3161, 0.5408], ["O", "4a", 0.1392, 0.1088, 0.7538], ["O", "4a", 0.1755, 0.52, 0.3306], ["O", "4a", 0.2109, 0.2233, 0.2525]], "relaxed_in": "r²SCAN", "starting_structure": "a measured one from the Crystallography Open Database"}, "values": {"formation_energy_in_BEEF-vdW_in_eV_per_atom": -1.01, "spread_of_the_formation_energy_over_BEEF-vdW's_ensemble_in_eV_per_atom": 0.126}, "notes_on_the_results": {"notes": ["The crystal was relaxed again in BEEF-vdW, and its volume grew by 4.7%.", "Formation energy: −1.010 eV per atom, with a spread of 0.126, from grey As (space group R-3m) and O₂ molecules."], "on_the_method": {"uncertainty_of_the_calculation": {"formation energy": "0.13 eV per atom"}}}, "run_times": {"this_calculation": ["VASP, BEEF-vdW single point, 2 runs (28 atoms): 44 s (16 k-points, light settings) and 2.3 min (60 k-points) on 32 vCPUs.", "The learned potential PET-OMat, finite-difference Hessian to precondition DFT's relaxation (28 atoms): 13 s on 4 vCPUs (AMD EPYC).", "VASP, BEEF-vdW relaxation (28 atoms, 16 k-points, 4 steps): 4.8 min on 32 vCPUs (AMD EPYC).", "VASP, BEEF-vdW single point with its error ensemble (28 atoms, 60 k-points): 2.1 min on 32 vCPUs (Intel Xeon).", "VASP, BEEF-vdW single point with its error ensemble, 2 runs (2 atoms): 17 s (320 k-points) and 4.4 min (1 k-point, spin-polarised) on 16 vCPUs (AMD EPYC).", "Together these used 6.5 vCPU-hours."]}}